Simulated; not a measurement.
{"formula": "GaAlTe3", "space_group": "Cc", "property": "self-trapping of a carrier as a small polaron", "of": {"carrier": "hole"}, "method": {"name": "r²SCAN+rVV10 supercell at one k-point, searched from several distortions in PBEsol, with the carrier's self-interaction avoided by taking its energy from an orbital of the distorted, neutral cell and its forces from a run with a twentieth of it", "program": "VASP 6.6.1, with our DFT code for the permittivities", "known_error": "In 34 cases in oxides and halides, of which only three were free holes, it agreed with measurement on whether a carrier traps itself."}, "notes": ["A starting distortion around a single atom was calculated for Te, and for no other element.", "Only a few of the crystal's bonds and sites were distorted, so a trap elsewhere isn't ruled out.", "The values leave out spin–orbit coupling.", "The remaining notes are on the crystal's structure and ground state.", "Without spin–orbit coupling, a narrow gap in r²SCAN+rVV10 of a compound of Sb, Te, Hg or Tl can be too wide as well as too narrow.", "With spin–orbit coupling a gap in r²SCAN+rVV10 is usually too narrow, so it needn't be nearer the real one than the gap without."], "values": {"trapping_energy_eV": 0.0}, "structure": {"cell": {"a": 7.243, "b": 12.686, "c": 7.218, "beta": 108.55}, "sites": [["Ga", "4a", 0, 0.2505, 0], ["Al", "4a", 0.0284, 0.0866, 0.5042], ["Te", "4a", 0.3623, 0.4225, 0.6183], ["Te", "4a", 0.3894, 0.2375, 0.1119], ["Te", "4a", 0.3994, 0.083, 0.6456]], "relaxed_in": "r²SCAN+rVV10", "starting_structure": "a calculated one, made by putting other elements into a structure from the Materials Project or the Crystallography Open Database and relaxing it with the learned potential PET-OMat"}, "ground_state": {"method": "r²SCAN+rVV10", "program": "our DFT code", "energy_above_hull_meV_per_atom": 2, "magnetic_order": "none"}, "notes_on_the_results": {"notes": ["The supercell has 50 atoms, and its images lie 11.7 Å apart. In that cell, at one mean-value k-point, away from Γ, VASP relaxed five starting distortions with PBEsol, in which none bound the hole, and then the likeliest of them with r²SCAN+rVV10. In r²SCAN+rVV10, at that k-point, the undistorted cell's highest filled orbital is 94% on Te and 6% on Ga, counting only what lies within spheres about the atoms.", "No self-trapped hole was found. From the likeliest starting structure it spread too far to count as localised in both functionals, even when the forces that it exerts on the atoms were artificially increased. So the trapping energy is given as 0. A large polaron, wider than the cell, isn't ruled out."]}, "run_times": {"this_property": ["Our DFT code, r²SCAN single point, 2 runs (10 atoms): 13 s (36 k-points) and 28 s (5×5×5 k-mesh) on 4 vCPUs.", "Our DFT code, r²SCAN single point with band energies (10 atoms, 36 k-points, bands at 79 k-points): 13 s on 16 vCPUs (AMD EPYC).", "Our DFT code, r²SCAN single point with band energies, 3 runs (10 atoms, 36 k-points): from 18 s (bands at 10 k-points) to 29 s (bands at 45 k-points) on 4 vCPUs (AMD EPYC), summing to 69 s.", "Our DFT code, r²SCAN DFPT Γ-point phonons, permittivity and Born charges with their ground state (10 atoms, 80 k-points, 7×7×7 k-mesh for the density and further k-points of its own for the field's response): 6.0 min on 16 vCPUs (Intel Xeon).", "pydefect, finite-size charge corrections: 3 s on 4 vCPUs (AMD EPYC)."]}}